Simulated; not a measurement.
{"formula": "NpPt3", "space_group": "P6_3/mmc", "property": "magnetic ground state among collinear orders", "method": {"name": "r²SCAN", "program": "dft", "known_error": "On compounds of Ce, Yb and the actinides in our tests, it told rightly whether a magnet has a net moment or is an antiferromagnet in 29 of 41, and gave moments to 30 of 43 that have no magnetic order."}, "notes": ["The moments are spins alone, and a site's is that within a sphere whose radius is about 0.4 of its atom's shortest bond.", "A label such as Np1 counts that element's sites, in the structure's order.", "The values with spin–orbit coupling rest on a further run, with no atom moved and the spins started along c. All the others leave it out. A small change in an actinide's spin doesn't show that the coupling matters little.", "The polarisation is averaged over about 0.1 eV.", "A partly filled 5f shell has several states in r²SCAN, and a calculation can end in one that is up to 0.1 eV per atom above the lowest, with another gap and another ranking of the magnetic orders. In our tests, r²SCAN's volumes for metals with moments on uranium, plutonium or americium ran from 6% too small to 15% too large.", "The moments on neptunium are the spins alone, without the orbital moment, which opposes the spin and is usually as large or larger. The real moments on neptunium, and their order, may be quite different, and in many such metals they vanish.", "DFT can miss strong correlation in the 5f bands of neptunium, so the real states at the Fermi level may be quite different.", "r²SCAN can give a metal moments that are too large, or that the real one lacks, and can choose the wrong order."], "caution": "Some of these results are doubtful; see the notes after them.", "values": {"magnetic_order": "ferrimagnetic", "kind_of_order_is_decided_in_this_method": false, "net_moment_μB_per_formula_unit": 0.06, "magnetisation_T": 0.01, "site_moments_μB": {"Np1": -2.99, "Np2": 3.04}, "spin_polarisation_at_fermi_level_percent": 46, "with_spin_orbit": {"sizes_of_spin_moments_μB": {"Np": 2.83}, "net_spin_moment_μB_per_formula_unit": 0.07}, "without_it_on_the_same_k_points": {"sizes_of_spin_moments_μB": {"Np": 3.02}, "net_spin_moment_μB_per_formula_unit": 0.05}, "list_of_orders": [{"order": "the ground state's order (spins opposed in all of the Np1–Np2 pairs at 4.15 Å, none of the Np1–Np1 pairs at 4.78 Å and none of the Np2–Np2 pairs at 5.87 Å)", "energy_meV_per_magnetic_atom": -97}, {"order": "spins opposed in half of the Np1–Np2 pairs at 4.15 Å, all of the Np1–Np1 pairs at 4.78 Å and none of the Np2–Np2 pairs at 5.87 Å", "energy_meV_per_magnetic_atom": -89}, {"order": "spins opposed in 1/3 of the Np1–Np2 pairs at 4.15 Å, none of the Np1–Np1 pairs at 4.78 Å and 2/3 of the Np2–Np2 pairs at 5.87 Å", "energy_meV_per_magnetic_atom": -89}, {"order": "parallel spins", "energy_meV_per_magnetic_atom": 0}]}, "structure": {"cell": {"a": 5.857, "c": 9.594}, "sites": [["Np", "2a", 0, 0, 0], ["Np", "2c", "1/3", "2/3", 0.25], ["Pt", "6g", 0.5, 0, 0], ["Pt", "6h", 0.827, 0.654, 0.25]], "relaxed_in": "r²SCAN", "starting_structure": "a calculated one from the Materials Project"}, "ground_state": {"method": "r²SCAN", "program": "dft", "energy_above_hull_meV_per_atom": 0}, "notes_on_the_results": {"notes": ["By their coarse meshes of k-points, the list's energies can be several meV off.", "The magnetic order is undecided, since the states that were compared may fill their orbitals differently. The values are for the one that ends lowest. Spins are opposed in all of the Np1–Np2 pairs at 4.15 Å and in none of the Np1–Np1 pairs at 4.80 Å.", "This is the lowest state found from eight collinear starts. The list's distances and energies, per Np, are from rougher runs with fewer k-points, on the structure relaxed from parallel spins. With the two compared states relaxed and with the full k-points, this state lies 102 meV per Np below parallel spins. The list leaves out further states, from −84 up.", "Started afresh as the opposed orders were, parallel spins lie at −86 meV per Np too, with another filling of the orbitals. So the differences from parallel spins in the list aren't couplings of the spins, and the order is in doubt.", "Spin–orbit coupling takes the ground state's density of states at the Fermi level from 0.33 to 0.42 per eV per atom."]}}